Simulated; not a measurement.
{"formula": "Sr3PtAl3Ge2", "space_group": "P-62m", "property": "electric field gradients and quadrupole couplings", "method": {"name": "r²SCAN", "program": "dft", "known_error": "These runs use's own PAW data, which differ from the ground state's."}, "notes": ["The gradients are for atoms at rest. Vzz is the tensor's principal value of largest size. A coupling is the size of eQVzz/h, for the isotope's tabulated quadrupole moment Q (Stone, IAEA, INDC(NDS)-0833, 2021).", "Spin–orbit coupling is left out, which can move the gradients at and beside Pt. In our tests it moved some heavy elements' by next to nothing, and Bi's in Bi₂Se₃ by over half.", "We haven't compared a gradient at Pt with measurement, so the known error doesn't cover it."], "caution": "Some of these results are doubtful; see the notes after them.", "values": {"sites": {"Sr": {"Vzz_1e21_V_per_m2": 2.01, "asymmetry": 0.9, "isotope": "87Sr", "quadrupole_coupling_size_MHz": 14.8, "highest_NQR_line_MHz": 2.3}, "Pt": {"Vzz_1e21_V_per_m2": -6.54, "asymmetry": 0.0, "Vzz_axis": "along c"}, "Al": {"Vzz_1e21_V_per_m2": -1.96, "asymmetry": 0.48, "isotope": "27Al", "quadrupole_coupling_size_MHz": 6.95, "highest_NQR_line_MHz": 2.0}, "Ge": {"Vzz_1e21_V_per_m2": -18.8, "asymmetry": 0.0, "isotope": "73Ge", "quadrupole_coupling_size_MHz": 89.0, "highest_NQR_line_MHz": 14.8}}}, "structure": {"cell": {"a": 7.261, "c": 4.504}, "sites": [["Sr", "3f", 0.4255, 0, 0], ["Pt", "1a", 0, 0, 0], ["Al", "3g", 0.7785, 0, 0.5], ["Ge", "2d", "1/3", "2/3", 0.5]], "relaxed_in": "r²SCAN", "starting_structure": "a calculated one from the Alexandria database"}, "ground_state": {"method": "r²SCAN", "program": "dft", "energy_above_hull_meV_per_atom": 119, "magnetic_order": "none"}, "notes_on_the_results": {"notes": ["By Löwdin's projections in the DFT code, Pt's d orbitals hold 8.98 electrons, and dxy + dx²−y² − (dxz + dyz)/2 − dz² is +0.16, with z along the axis of Vzz. These counts move charge from anions to cations, so they compare only between sites with like neighbours, and to about 0.03 electron. A positive imbalance makes Vzz more positive, but uneven p orbitals, which aren't counted, often outweigh it.", "The gradient at Pt is what is left of large parts that cancel.", "At Sr, Al and Ge, a coarser mesh of k-points may change the gradient by up to a quarter, or by 0.04 × 10²¹ V/m² where it is small.", "Where the asymmetry is near 1, Vzz's sign and axis say little."]}, "run_times": {"this_property": ["r²SCAN single point with electric field gradients (9 atoms, 2,592 k-points): 2.1 min on 4 vCPUs (Intel Xeon).", "r²SCAN single point with electric field gradients on a coarser k-mesh as a check (9 atoms, 1,134 k-points): 57 s on 4 vCPUs (Intel Xeon).", "r²SCAN single point (9 atoms, 539 k-points): 34 s on 4 vCPUs (Intel Xeon).", "Together these used 15 vCPU-minutes."]}}